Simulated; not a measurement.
{"formula": "ZnTe", "space_group": "F-43m", "property": "the electronic and static permittivities, Born charges and optical vibrations at Γ", "method": {"name": "the dielectric response, starting from the crystal as relaxed in B3LYP", "program": "our DFT code", "run_in": "B3LYP", "by_quantity": ["birefringence: B3LYP, of the electrons alone, at long wavelengths; in size", "refractive index: B3LYP, of the electrons alone, at long wavelengths"], "in_general": "Perturbation theory gives the electronic permittivity and, except in most magnets, the Born charges. Where it can't take the ground state's functional, another stands in. Harmonic vibrations give the ions' part. Against measurements, r²SCAN's electronic permittivity was typically 5% off (HSE06's 2%), at worst 31% high or 66% low, and the top frequency 3%. Across 120 crystals, r²SCAN's static permittivity was typically 4% off below 20, and 21% above. Our DFT code gives the electrons' response and force constants. A repeat uses VASP. Our own scripts take slopes where runs give only forces or Berry phases, impose symmetry and sum rules, find the modes, and apply Gonze and Lee's formulas."}, "caution": "Some of these results are doubtful; see the notes after them.", "values": {"electronic_permittivity": 7.61, "static_permittivity": 11.2, "refractive_index": 2.759, "birefringence": 0, "lowest_optical_vibration_at_Γ_in_cm⁻¹": 161, "highest_vibration_at_Γ_without_the_longitudinal_shift_in_cm⁻¹": 161, "highest_vibration_at_Γ_with_the_longitudinal_shift_in_cm⁻¹": 195}, "structure": {"cell": {"a": 6.25}, "sites": [["Zn", "4a", 0, 0, 0], ["Te", "4c", 0.25, 0.25, 0.25]], "relaxed_in": "B3LYP", "starting_structure": "a measured one from the Crystallography Open Database"}, "notes_on_the_results": {"notes": ["Our DFT code calculated the response to a field and the vibrations at Γ by perturbation theory in B3LYP, for the relaxed crystal. The field's k-mesh was a little too coarse. So the response is corrected by two thirds of the change that r²SCAN shows from that mesh to a converged one, since HSE06's electronic permittivity changed by about that share in our tests. Uncorrected, its mean is 7.52.", "Electronic permittivity ε∞, with the ions held: 7.61. Well below the gap and above the vibrations, the mean gives a refractive index of 2.759.", "Born charges in e, as means over directions: Zn +2.22, Te −2.22.", "Static permittivity, with the ions free and the cell held: 11.2. The ions' part comes from the vibration at 161 cm⁻¹, whose kinetic energy is 66% Zn and 34% Te.", "Optical vibrations at Γ, without the longitudinal shift, in cm⁻¹: 161* (×3). Those marked * are infrared-active. With the field that a long polar wave brings, the highest frequency in any direction is 195 cm⁻¹."], "on_the_method": {"caveats": ["Our DFT code calculated the response to a field and the vibrations at Γ by perturbation theory in B3LYP, for the relaxed crystal. The field's k-mesh was a little too coarse. So the response is corrected by two thirds of the change that r²SCAN shows from that mesh to a converged one, since HSE06's electronic permittivity changed by about that share in our tests."]}}, "run_times": {"this_calculation": ["Our DFT code, B3LYP DFPT Γ-point phonons with their ground state (2 atoms, 7×7×7 k-mesh): 54 s on 16 vCPUs (Intel Xeon).", "Our DFT code, B3LYP single point (2 atoms, 5×5×5 k-mesh): 4 s on 16 vCPUs (Intel Xeon).", "Our DFT code, B3LYP DFPT permittivity and Born charges with their ground state, 2 runs (2 atoms): 12 s (5×5×5 k-mesh) and 1.7 min (8×8×8 k-mesh) on 16 vCPUs (Intel Xeon).", "Our DFT code, r²SCAN DFPT permittivity and Born charges with their ground state, 2 runs (2 atoms): 17 s (8×8×8 k-mesh) and 36 s (7×7×7 k-mesh, 10×10×10 non-uniform k-mesh for the field's response in a reduced basis) on 4 vCPUs (Intel Xeon).", "Together these used 50 vCPU-minutes."]}}